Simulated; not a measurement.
{"formula": "CuFeO2", "space_group": "R-3m", "property": "the electronic and static permittivities, Born charges and optical vibrations at Γ", "method": {"name": "the dielectric response, starting from the crystal as relaxed in RPBE", "program": "our DFT code", "run_in": "RPBE", "as_run": ["Our DFT code calculated the response to a field and the vibrations at Γ by perturbation theory in RPBE, for the relaxed crystal, in its magnetic order and averaged over that order's domains."], "by_quantity": ["birefringence: RPBE, of the electrons alone, at long wavelengths; in size", "refractive index: RPBE, of the electrons alone, at long wavelengths"], "in_general": "Perturbation theory gives the electronic permittivity and, except in most magnets, the Born charges. Where it can't take the ground state's functional, another stands in. Harmonic vibrations give the ions' part. Against measurements, r²SCAN's electronic permittivity was typically 5% off (HSE06's 2%), at worst 31% high or 66% low, and the top frequency 3%. Across 120 crystals, r²SCAN's static permittivity was typically 4% off below 20, and 21% above. Our DFT code gives the electrons' response and force constants. A repeat uses VASP. Our own scripts take slopes where runs give only forces or Berry phases, impose symmetry and sum rules, find the modes, and apply Gonze and Lee's formulas.", "caveats": ["In our tests r²SCAN's ε∞ was 7% above measurement in GaAs, but 29% in Cu₂O, whose band edge has d states."]}, "notes": ["Our DFT code calculated the response to a field and the vibrations at Γ by perturbation theory in RPBE, for the relaxed crystal, in its magnetic order and averaged over that order's domains."], "caution": "Some of these results are doubtful; see the notes after them.", "values": {"electronic_permittivity": 20.27, "static_permittivity": 54.8, "refractive_index": 4.502, "birefringence": 0.563, "lowest_optical_vibration_at_Γ_in_cm⁻¹": 103, "highest_vibration_at_Γ_without_the_longitudinal_shift_in_cm⁻¹": 602, "highest_vibration_at_Γ_with_the_longitudinal_shift_in_cm⁻¹": 602}, "structure": {"cell": {"a": 3.104, "c": 17.321}, "sites": [["Cu", "3a", 0, 0, 0], ["Fe", "3b", 0, 0, 0.5], ["O", "6c", 0, 0, 0.107]], "relaxed_in": "RPBE", "starting_structure": "a measured one from the Crystallography Open Database"}, "notes_on_the_results": {"notes": ["Electronic permittivity ε∞, with the ions held: 21.92 in the plane of a and b and 16.97 along c, with a mean of 20.27. Well below the gap and above the vibrations, the mean gives a refractive index of 4.502, and the birefringence is 0.563, with the lower index for a field along c. In RPBE, whose gaps are usually too narrow, the least direct gap is only 0.39 eV, so the index and the figures that follow from it may be too large. In our tests r²SCAN's ε∞ was 7% above measurement in GaAs, but 29% in Cu₂O, whose band edge has d states.", "Born charges in e, as means over directions: Cu +0.58, Fe +5.07 (principal values +3.27, +5.97 and +5.97), O −2.82 (principal values −3.23, −3.23 and −2.01).", "Static permittivity, with the ions free and the cell held: 71.6 in the plane of a and b and 21.2 along c, with a mean of 54.8. Of the 34.5 that the ions add to the mean, 20.3 comes from the vibration at 242 cm⁻¹ (kinetic energy 78% O and 13% Fe) and 12.8 from that at 103 cm⁻¹ (50% Cu and 50% Fe). The polar vibrations' mean frequency, weighted by what each adds and taken over inverse squares, is 148 cm⁻¹.", "Optical vibrations at Γ, without the longitudinal shift, in cm⁻¹: 103* (×2), 242* (×2), 277 (×2), 282*, 553*, 602. Those marked * are infrared-active. The lowest one's kinetic energy is 50% Cu and 50% Fe, and the highest one's 100% O. With the field that a long polar wave brings, the polar vibrations reach 581 cm⁻¹ at most, so the highest frequency is still the 602 of one that isn't polar."], "on_the_method": {"caveats": ["In RPBE, whose gaps are usually too narrow, the least direct gap is only 0.39 eV, so the index and the figures that follow from it may be too large."]}}, "run_times": {"this_calculation": ["Our DFT code, RPBE DFPT Γ-point phonons, permittivity and Born charges with their ground state (16 atoms, 192 k-points, 768-point k-mesh for the field's response in a reduced basis, spin-polarised): 71 min on 16 vCPUs (Intel Xeon)."]}}